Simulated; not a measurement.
{"formula": "Dy2CF2", "space_group": "P-3m1", "property": "band gap", "method": {"name": "HSE06, without phonons or spin–orbit coupling", "program": "our DFT code", "known_error": "In our tests on six semiconductors with 4f electrons in the core, HSE06's gap was narrower than the measured one, mostly an edge of absorption, by 0.35 eV on average and by up to 0.6."}, "notes": ["Real 4f levels can lie within the gap, and absorb light below it.", "The remaining notes are on the crystal's structure and ground state.", "Dy is calculated as trivalent, with its 4f electrons held in the core, so their moment and levels are left out. Its PAW file is pslibrary's, regenerated with an added f projector that was set by agreement with VASP."], "structure": {"cell": {"a": 3.658, "c": 6.288}, "sites": [["Dy", "2d", "1/3", "2/3", 0.215], ["C", "1a", 0, 0, 0], ["F", "2d", "1/3", "2/3", 0.6122]], "relaxed_in": "r²SCAN", "starting_structure": "a calculated one, made by putting other elements into a structure from the Materials Project or the Crystallography Open Database and relaxing it with the learned potential PET-OMat"}, "values": {"band_gap_eV": 1.88, "gap_type": "indirect", "valence_top_at": "A", "conduction_bottom_at": "M", "least_direct_gap_eV": 2.05, "least_direct_gap_at": "M"}, "ground_state": {"method": "r²SCAN", "program": "our DFT code", "energy_above_hull_meV_per_atom": 0, "band_gap_eV": 1.37, "magnetic_order_without_4f_moments": "none"}, "run_times": {"this_property": ["Our DFT code, HSE06 single point with band energies (5 atoms, 243 k-points, bands at 3 k-points): 49 s on 16 vCPUs (Intel Xeon)."]}}